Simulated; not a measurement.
{"formula": "Mn2ZnAs2", "space_group": "C2/m", "property": "relaxed structure and ground state", "method": {"name": "PBE+D3", "program": "dft", "in_general": "The crystal is relaxed with density functional theory in a plane-wave PAW code, using PBE+D3, with spin. That is PBE, a GGA functional, with the D3(BJ) correction for dispersion forces. DFT starts from a learned potential's guess (PET-MAD or PET-OMat) where that lies near the starting structure, and from the starting structure too where the guess goes far. A few collinear magnetic orders are tried wherever a moment survives, and the relaxation keeps the starting symmetry unless such an order lowers it. All this is at 0 K, for perfectly ordered crystals, without zero-point energy, spin–orbit coupling or a Hubbard U.", "caveats": ["This follows a structure of 1991, with all the Zn in octahedra. The real crystal may have Zn and Mn mixed."]}, "caution": "Some of these results are doubtful; see the notes after them.", "values": {"volume_Å3_per_atom": 14.8, "density_g_per_cm3": 7.3, "formation_energy_eV_per_atom": -0.047, "band_gap_eV": 0.0, "magnetic_order": "antiferromagnetic", "net_spin_moment_μB_per_formula_unit": 0.0, "largest_atomic_spin_moment_μB": 1.08}, "structure": {"cell": {"a": 8.323, "b": 2.851, "c": 6.718, "beta": 111.86}, "sites": [["Mn", "4i", 0.3616, 0, 0.6626], ["Zn", "2a", 0, 0, 0], ["As", "4i", 0.3448, 0, 0.2981]], "relaxed_in": "PBE+D3", "starting_structure": "a calculated one from the Materials Project", "before_relaxation": {"space_group": "P-3m1", "cell": {"a": 3.958, "c": 6.418}, "sites": [["Mn", "2d", "1/3", "2/3", 0.3775], ["Zn", "1a", 0, 0, 0], ["As", "2d", "1/3", "2/3", 0.7563]]}}, "notes_on_the_results": {"notes": ["Relaxed Mn₂ZnAs₂: space group C2/m, 5 atoms in the primitive cell, 14.80 Å³ per atom, 7.30 g/cm³", "The crystal began in space group P-3m1 with 5 atoms in the primitive cell, and lost some of that symmetry.", "Neighbours: Mn has 4 As (2 at 2.32, 1 at 2.36 and 1 at 2.40 Å), 2 Zn at 2.56 Å and 4 Mn (2 at 2.69 and 2 at 2.85 Å). Zn has 4 Mn at 2.56 Å, 6 As (2 at 2.82 and 4 at 3.10 Å) and 2 Zn at 2.85 Å. As has 4 Mn (2 at 2.32, 1 at 2.36 and 1 at 2.40 Å) and 3 Zn (1 at 2.82 and 2 at 3.10 Å).", "Formation energy: −0.047 eV per atom, from antiferromagnetic γ-Mn (space group I4/mmm, not its usual form), hcp Zn (space group P6_3/mmc) and grey As (space group R-3m).", "Magnetism: antiferromagnetic, with no net moment. Spins are opposed in all of the Mn–Mn pairs at 2.69 Å and in none at 2.85 Å. The moments within atomic spheres, whose radii are about 0.4 of each atom's shortest bond and so grow with it, are Mn ±1.08 μB.", "This is the lowest state found from 22 collinear starts. On one structure from earlier in the search, far from the final one, rougher runs with fewer k-points give the states these energies in meV per Mn, by the share of Mn–Mn pairs that are opposed: 2/3 at 2.87 Å, 1/3 at 4.92 Å and 1/3 at 5.08 Å (3.2 μB on Mn), −188; this order (2/3 at 2.87 Å, none at 4.92 Å and 1/3 at 5.08 Å), −162; all at 2.87 Å, all at 4.92 Å and all at 5.08 Å (3.2 μB on Mn), −143; all at 2.87 Å, all at 4.92 Å and none at 5.08 Å (3.2 μB on Mn), −128; parallel (2.7 μB on Mn), 0. With each relaxed and with the full k-points, this state lies 386 meV per Mn below parallel spins. The order that is lowest in the list ends 243 meV per Mn above this one. The list leaves out further states, from −92 up.", "This order ends lower than in the list, after a relaxation that strains the crystal by up to 33.9% and shifts atoms by up to 0.37 Å.", "This order's structure is far from that of the state with which it's compared, and no relaxation from it ended with parallel spins, so their difference isn't counted as a coupling.", "Band gap (PBE+D3): none, so it is a metal. The density of states at the Fermi level, averaged over about 0.1 eV, is 0.63 per eV per atom."]}, "run_times": {"this_calculation": ["The learned potential PET-OMat, first guess at the structure, which DFT may not use (5 atoms): 8 s on 4 vCPUs (AMD EPYC).", "PBE+D3 single point, 27 runs: from 4 s (5 atoms, 450 k-points, light settings) to 17 s (10 atoms, 288 k-points, spin-polarised, light settings) on 4 vCPUs, summing to 4.1 min.", "PBE+D3 single point, 8 runs: from 5 s (10 atoms, 288 k-points, spin-polarised, light settings) to 53 s (20 atoms, 384 k-points, spin-polarised) on 16 vCPUs, summing to 2.7 min.", "PBE+D3 relaxation, 3 runs (5 atoms, spin-polarised): from 13 s (576 k-points, 3 steps) to 18 s (450 k-points, 6 steps) on 4 vCPUs, summing to 47 s.", "PBE+D3 relaxation, 6 runs: from 8 s (10 atoms, 300 k-points, spin-polarised, 3 steps) to 29 s (20 atoms, 120 k-points, spin-polarised, 9 steps) on 16 vCPUs, summing to 1.8 min.", "PBE+D3 single point with band energies (10 atoms, 750 k-points, bands at 447 k-points, spin-polarised): 44 s on 16 vCPUs (Intel Xeon).", "s-dftd3, D3 dispersion energies at several volumes (10 atoms): 1 s on 4 vCPUs (AMD EPYC).", "Together these used 1.7 vCPU-hours."]}}